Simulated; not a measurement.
{"material": "amorphous Zr₀.₆Ti₀.₄O₁.₂₂N₀.₅₂ on GaN", "family": "amorphous insulators on GaN and silicon carbide", "design": {"channel": "GaN", "host": "Zr", "guest": "Ti", "share": 0.4, "nitrogen": 0.3}, "what": "one periodic stack of amorphous Zr₀.₆Ti₀.₄O₁.₂₂N₀.₅₂ and GaN(0001), with two interfaces", "formula": "Ga120Ti16Zr24H18N144O53", "method": "Quenched from the melt with the learned potential PET-MAD, and partly relaxed in r²SCAN with the channel's inner planes held. The barriers use this stack's line-up, HSE06 edges for the channel, and dielectric-dependent PBE0 edges for the vibrating glass. The channel is two mirrored halves, whose backs are capped with hydrogen and face each other across a gap.", "check_against_measurements": {"summary": "Barriers for holes were compared with 18 photoemission values from three groups, mostly of simple oxides on GaN. A change of insulator within one group's values was 0.63 eV off, against 1.03 eV for predicting no change, but among the metal oxides alone it was hardly better than predicting no change. Barriers for electrons failed the same check (1.6 eV off, no better than no change), and oxynitrides, the interface's own dipole and the other properties are unchecked.", "properties": {"barrier for holes": {"bar": "missed, with an error in a change of 0.63 eV, where 0.5 was allowed and predicting no change gives 1.03", "least_change_taken_as_resolved": "0.65 eV"}}, "failed": {"barrier for electrons": "an error in a change of 1.63 eV, against a bar of 0.50 and 1.60 for predicting no change"}}, "known_limit": "Against 12 measured cases on GaN and SiC, ten of this method's conduction edges were within about 0.8 eV, as often high as low. MgO's was about 3 eV too low, and that of an oxide of Al and Ti 1.5 eV too high. So a change in the barrier for electrons between insulators was no better than predicting none.", "caveats": ["By our own rule, a cell is partly crystallised if its cations' strongest Bragg peak is over half a perfect crystal's. Glassy ones have 0.15 to 0.4 of it, and some lie between.", "The hybrid's gaps of these glasses can miss those of real films by about 2 eV either way. Silica's is 9.9 eV against a measured 8.9 (Afanas'ev and Stesmans, 2000), and MgO's barriers on GaN are 2.3 eV for holes and 0.1 for electrons, against a measured 1.2 and 2.8 (Supardan and colleagues, 2019)."], "against_photoemission": "This very pair wasn't compared. In the check's ZrO₂ on GaN, the insulator's conduction edge over the channel's valence edge is 0.32 eV below one group's measured value, and the barrier for holes is 0.75 eV above one group's measured value. Nitrogen moves the valence edge, and this design may miss by another amount.", "quench_ps": 13.8, "partly_crystallised": false, "strongest_bragg_peak_of_the_cations": 0.266, "barriers_ev": {"electrons": 0.128, "holes": 0.302}, "r2scan_gap_at_one_k_point_ev": 1.804, "largest_force_left_ev_angstrom": 0.105, "structure_from_learned_potential": {"lattice_angstrom": [[9.567, 5.524, 0.0], [-9.567, 5.524, 0.0], [0.0, 0.0, 44.256]], "sites_fractional": [["Ga", 0.001, 0.5049, 0.6331], ["Ga", 0.1717, 0.8364, 0.6337], ["Ga", 0.0073, 0.0073, 0.6354], ["Ga", 0.1714, 0.3363, 0.6352], ["Ga", 0.3378, 0.6708, 0.6314], ["Ga", 0.337, 0.1698, 0.6348], ["Ga", 0.5061, 0.5054, 0.6343], ["Ga", 0.6753, 0.8374, 0.6353], ["Ga", 0.5043, 0.0051, 0.6346], ["Ga", 0.6673, 0.3353, 0.6317], ["Ga", 0.8379, 0.6714, 0.6322], ["Ga", 0.838, 0.1722, 0.6324], ["N", 0.1707, 0.6703, 0.6182], ["N", 0.338, 0.0051, 0.6197], ["N", 0.1724, 0.1708, 0.6199], ["N", 0.3392, 0.5028, 0.6196], ["N", 0.5078, 0.8385, 0.6199], ["N", 0.4999, 0.3364, 0.6196], ["N", 0.6701, 0.6704, 0.6194], ["N", 0.839, 0.0042, 0.6199], ["N", 0.6701, 0.1698, 0.6187], ["N", 0.8331, 0.5021, 0.6187], ["N", 0.0049, 0.8403, 0.6195], ["N", 0.0051, 0.3384, 0.6194], ["Ga", 0.1671, 0.6673, 0.5747], ["Ga", 0.334, 0.0008, 0.5755], ["Ga", 0.1674, 0.167, 0.5758], ["Ga", 0.334, 0.4997, 0.5754], ["Ga", 0.5017, 0.8345, 0.5755], ["Ga", 0.4992, 0.3334, 0.5752], ["Ga", 0.6667, 0.6671, 0.5753], ["Ga", 0.8342, 0.0001, 0.5756], ["Ga", 0.6668, 0.1665, 0.5749], ["Ga", 0.8334, 0.5002, 0.5747], ["Ga", 0.0011, 0.835, 0.5754], ["Ga", 0.0011, 0.3341, 0.5753], ["N", 0.0, 0.5, 0.5608], ["N", 0.1667, 0.8333, 0.5608], ["N", 0.0, 0.0, 0.5608], ["N", 0.1667, 0.3333, 0.5608], ["N", 0.3333, 0.6667, 0.5608], ["N", 0.3333, 0.1667, 0.5608], ["N", 0.5, 0.5, 0.5608], ["N", 0.6667, 0.8333, 0.5608], ["N", 0.5, 0.0, 0.5608], ["N", 0.6667, 0.3333, 0.5608], ["N", 0.8333, 0.6667, 0.5608], ["N", 0.8333, 0.1667, 0.5608], ["Ga", 0.0, 0.5, 0.5166], ["Ga", 0.1667, 0.8333, 0.5166], ["Ga", 0.0, 0.0, 0.5166], ["Ga", 0.1667, 0.3333, 0.5166], ["Ga", 0.3333, 0.6667, 0.5166], ["Ga", 0.3333, 0.1667, 0.5166], ["Ga", 0.5, 0.5, 0.5166], ["Ga", 0.6667, 0.8333, 0.5166], ["Ga", 0.5, 0.0, 0.5166], ["Ga", 0.6667, 0.3333, 0.5166], ["Ga", 0.8333, 0.6667, 0.5166], ["Ga", 0.8333, 0.1667, 0.5166], ["N", 0.1667, 0.6667, 0.5021], ["N", 0.3333, 1.0, 0.5021], ["N", 0.1667, 0.1667, 0.5021], ["N", 0.3333, 0.5, 0.5021], ["N", 0.5, 0.8333, 0.5021], ["N", 0.5, 0.3333, 0.5021], ["N", 0.6667, 0.6667, 0.5021], ["N", 0.8333, 1.0, 0.5021], ["N", 0.6667, 0.1667, 0.5021], ["N", 0.8333, 0.5, 0.5021], ["N", 0.0, 0.8333, 0.5021], ["N", 1.0, 0.3333, 0.5021], ["Ga", 0.1667, 0.6667, 0.4579], ["Ga", 0.3333, 1.0, 0.4579], ["Ga", 0.1667, 0.1667, 0.4579], ["Ga", 0.3333, 0.5, 0.4579], ["Ga", 0.5, 0.8333, 0.4579], ["Ga", 0.5, 0.3333, 0.4579], ["Ga", 0.6667, 0.6667, 0.4579], ["Ga", 0.8333, 1.0, 0.4579], ["Ga", 0.6667, 0.1667, 0.4579], ["Ga", 0.8333, 0.5, 0.4579], ["Ga", 0.0, 0.8333, 0.4579], ["Ga", 1.0, 0.3333, 0.4579], ["N", 0.0, 0.5, 0.4435], ["N", 0.1667, 0.8333, 0.4435], ["N", 0.0, 0.0, 0.4435], ["N", 0.1667, 0.3333, 0.4435], ["N", 0.3333, 0.6667, 0.4435], ["N", 0.3333, 0.1667, 0.4435], ["N", 0.5, 0.5, 0.4435], ["N", 0.6667, 0.8333, 0.4435], ["N", 0.5, 0.0, 0.4435], ["N", 0.6667, 0.3333, 0.4435], ["N", 0.8333, 0.6667, 0.4435], ["N", 0.8333, 0.1667, 0.4435], ["Ga", 0.0, 0.5, 0.3992], ["Ga", 0.1667, 0.8333, 0.3992], ["Ga", 0.0, 0.0, 0.3992], ["Ga", 0.1667, 0.3333, 0.3992], ["Ga", 0.3333, 0.6667, 0.3992], ["Ga", 0.3333, 0.1667, 0.3992], ["Ga", 0.5, 0.5, 0.3992], ["Ga", 0.6667, 0.8333, 0.3992], ["Ga", 0.5, 0.0, 0.3992], ["Ga", 0.6667, 0.3333, 0.3992], ["Ga", 0.8333, 0.6667, 0.3992], ["Ga", 0.8333, 0.1667, 0.3992], ["N", 0.1667, 0.6667, 0.3848], ["N", 0.3333, 1.0, 0.3848], ["N", 0.1667, 0.1667, 0.3848], ["N", 0.3333, 0.5, 0.3848], ["N", 0.5, 0.8333, 0.3848], ["N", 0.5, 0.3333, 0.3848], ["N", 0.6667, 0.6667, 0.3848], ["N", 0.8333, 1.0, 0.3848], ["N", 0.6667, 0.1667, 0.3848], ["N", 0.8333, 0.5, 0.3848], ["N", 0.0, 0.8333, 0.3848], ["N", 1.0, 0.3333, 0.3848], ["H", 0.3333, 1.0, 0.3617], ["H", 0.1667, 0.1667, 0.3617], ["H", 0.3333, 0.5, 0.3617], ["H", 0.5, 0.8333, 0.3617], ["H", 0.6667, 0.6667, 0.3617], ["H", 0.6667, 0.1667, 0.3617], ["H", 0.8333, 0.5, 0.3617], ["H", 0.0, 0.8333, 0.3617], ["H", 1.0, 0.3333, 0.3617], ["Ga", 0.9999, 0.4943, 0.0026], ["Ga", 0.1631, 0.8278, 0.9991], ["Ga", 0.0013, 0.0009, 0.0019], ["Ga", 0.1655, 0.331, 0.0025], ["Ga", 0.3347, 0.6674, 0.9996], ["Ga", 0.3327, 0.1654, 0.0], ["Ga", 0.4988, 0.502, 0.0015], ["Ga", 0.673, 0.8355, 0.9983], ["Ga", 0.5028, 0.0003, 0.998], ["Ga", 0.6624, 0.3311, 0.9973], ["Ga", 0.8328, 0.6636, 0.999], ["Ga", 0.8375, 0.1674, 0.001], ["N", 0.1664, 0.6646, 0.0148], ["N", 0.3334, 0.9965, 0.0124], ["N", 0.1704, 0.1667, 0.016], ["N", 0.3314, 0.5006, 0.0147], ["N", 0.5043, 0.8355, 0.0134], ["N", 0.4989, 0.3321, 0.0141], ["N", 0.6695, 0.6686, 0.0146], ["N", 0.8352, 0.0017, 0.0157], ["N", 0.6664, 0.1672, 0.0127], ["N", 0.8298, 0.4947, 0.0138], ["N", 0.9996, 0.83, 0.0145], ["N", 0.0001, 0.3306, 0.0165], ["Ga", 0.1671, 0.6668, 0.0587], ["Ga", 0.3335, 0.9992, 0.0578], ["Ga", 0.1674, 0.1666, 0.0593], ["Ga", 0.3332, 0.5006, 0.0589], ["Ga", 0.5014, 0.8342, 0.0578], ["Ga", 0.5003, 0.3331, 0.0584], ["Ga", 0.6678, 0.6679, 0.0584], ["Ga", 0.8332, 0.9999, 0.059], ["Ga", 0.6664, 0.167, 0.0578], ["Ga", 0.832, 0.499, 0.0582], ["Ga", 0.9999, 0.8324, 0.0585], ["Ga", 0.9997, 0.3327, 0.0598], ["N", 0.0, 0.5, 0.0731], ["N", 0.1667, 0.8333, 0.0731], ["N", 0.0, 0.0, 0.0731], ["N", 0.1667, 0.3333, 0.0731], ["N", 0.3333, 0.6667, 0.0731], ["N", 0.3333, 0.1667, 0.0731], ["N", 0.5, 0.5, 0.0731], ["N", 0.6667, 0.8333, 0.0731], ["N", 0.5, 0.0, 0.0731], ["N", 0.6667, 0.3333, 0.0731], ["N", 0.8333, 0.6667, 0.0731], ["N", 0.8333, 0.1667, 0.0731], ["Ga", 0.0, 0.5, 0.1174], ["Ga", 0.1667, 0.8333, 0.1174], ["Ga", 0.0, 0.0, 0.1174], ["Ga", 0.1667, 0.3333, 0.1174], ["Ga", 0.3333, 0.6667, 0.1174], ["Ga", 0.3333, 0.1667, 0.1174], ["Ga", 0.5, 0.5, 0.1174], ["Ga", 0.6667, 0.8333, 0.1174], ["Ga", 0.5, 0.0, 0.1174], ["Ga", 0.6667, 0.3333, 0.1174], ["Ga", 0.8333, 0.6667, 0.1174], ["Ga", 0.8333, 0.1667, 0.1174], ["N", 0.1667, 0.6667, 0.1318], ["N", 0.3333, 1.0, 0.1318], ["N", 0.1667, 0.1667, 0.1318], ["N", 0.3333, 0.5, 0.1318], ["N", 0.5, 0.8333, 0.1318], ["N", 0.5, 0.3333, 0.1318], ["N", 0.6667, 0.6667, 0.1318], ["N", 0.8333, 1.0, 0.1318], ["N", 0.6667, 0.1667, 0.1318], ["N", 0.8333, 0.5, 0.1318], ["N", 0.0, 0.8333, 0.1318], ["N", 1.0, 0.3333, 0.1318], ["Ga", 0.1667, 0.6667, 0.1761], ["Ga", 0.3333, 1.0, 0.1761], ["Ga", 0.1667, 0.1667, 0.1761], ["Ga", 0.3333, 0.5, 0.1761], ["Ga", 0.5, 0.8333, 0.1761], ["Ga", 0.5, 0.3333, 0.1761], ["Ga", 0.6667, 0.6667, 0.1761], ["Ga", 0.8333, 1.0, 0.1761], ["Ga", 0.6667, 0.1667, 0.1761], ["Ga", 0.8333, 0.5, 0.1761], ["Ga", 0.0, 0.8333, 0.1761], ["Ga", 1.0, 0.3333, 0.1761], ["N", 0.0, 0.5, 0.1905], ["N", 0.1667, 0.8333, 0.1905], ["N", 0.0, 0.0, 0.1905], ["N", 0.1667, 0.3333, 0.1905], ["N", 0.3333, 0.6667, 0.1905], ["N", 0.3333, 0.1667, 0.1905], ["N", 0.5, 0.5, 0.1905], ["N", 0.6667, 0.8333, 0.1905], ["N", 0.5, 0.0, 0.1905], ["N", 0.6667, 0.3333, 0.1905], ["N", 0.8333, 0.6667, 0.1905], ["N", 0.8333, 0.1667, 0.1905], ["Ga", 0.0, 0.5, 0.2347], ["Ga", 0.1667, 0.8333, 0.2347], ["Ga", 0.0, 0.0, 0.2347], ["Ga", 0.1667, 0.3333, 0.2347], ["Ga", 0.3333, 0.6667, 0.2347], ["Ga", 0.3333, 0.1667, 0.2347], ["Ga", 0.5, 0.5, 0.2347], ["Ga", 0.6667, 0.8333, 0.2347], ["Ga", 0.5, 0.0, 0.2347], ["Ga", 0.6667, 0.3333, 0.2347], ["Ga", 0.8333, 0.6667, 0.2347], ["Ga", 0.8333, 0.1667, 0.2347], ["N", 0.1667, 0.6667, 0.2492], ["N", 0.3333, 1.0, 0.2492], ["N", 0.1667, 0.1667, 0.2492], ["N", 0.3333, 0.5, 0.2492], ["N", 0.5, 0.8333, 0.2492], ["N", 0.5, 0.3333, 0.2492], ["N", 0.6667, 0.6667, 0.2492], ["N", 0.8333, 1.0, 0.2492], ["N", 0.6667, 0.1667, 0.2492], ["N", 0.8333, 0.5, 0.2492], ["N", 0.0, 0.8333, 0.2492], ["N", 1.0, 0.3333, 0.2492], ["H", 0.3333, 1.0, 0.2722], ["H", 0.1667, 0.1667, 0.2722], ["H", 0.3333, 0.5, 0.2722], ["H", 0.5, 0.8333, 0.2722], ["H", 0.6667, 0.6667, 0.2722], ["H", 0.6667, 0.1667, 0.2722], ["H", 0.8333, 0.5, 0.2722], ["H", 0.0, 0.8333, 0.2722], ["H", 1.0, 0.3333, 0.2722], ["Zr", 0.9881, 0.5936, 0.8103], ["O", 0.8455, 0.8936, 0.7919], ["O", 0.3424, 0.6977, 0.9588], ["N", 0.6732, 0.4456, 0.7271], ["Ti", 0.0149, 0.3103, 0.76], ["Zr", 0.5627, 0.1692, 0.8344], ["O", 0.532, 0.5285, 0.8645], ["O", 0.322, 0.1629, 0.9572], ["Zr", 0.7835, 0.0423, 0.815], ["N", 0.1857, 0.3474, 0.6777], ["N", 0.3388, 0.5787, 0.8896], ["O", 0.5961, 0.9327, 0.7942], ["O", 0.0831, 0.6283, 0.7307], ["N", 0.0351, 0.7841, 0.7924], ["Ti", 0.4136, 0.7922, 0.8165], ["O", 0.1786, 0.7358, 0.9009], ["O", 0.1761, 0.3276, 0.7839], ["O", 0.8124, 0.9458, 0.901], ["N", 0.1693, 0.8398, 0.6764], ["Zr", 0.707, 0.0145, 0.9311], ["O", 0.0018, 0.474, 0.9608], ["O", 0.6896, 0.6764, 0.9062], ["N", 0.2211, 0.6634, 0.8293], ["O", 0.1061, 0.0402, 0.7975], ["O", 0.5354, 0.492, 0.7819], ["O", 0.5489, 0.5086, 0.6771], ["N", 0.2489, 0.5175, 0.7363], ["Ti", 0.0171, 0.688, 0.6935], ["N", 0.5088, 0.0071, 0.6775], ["Ti", 0.8582, 0.4995, 0.7425], ["Zr", 0.1631, 0.5731, 0.8725], ["O", 0.764, 0.4694, 0.9004], ["O", 0.9108, 0.0125, 0.8449], ["N", 0.7166, 0.8714, 0.9567], ["Zr", 0.8139, 0.3206, 0.8783], ["O", 0.5434, 0.6666, 0.7291], ["O", 0.0211, 0.0485, 0.6773], ["Ti", 0.1601, 0.157, 0.9403], ["O", 0.1994, 0.1915, 0.8527], ["N", 0.1075, 0.8881, 0.849], ["O", 0.5465, 0.7869, 0.8423], ["O", 0.6248, 0.3231, 0.9544], ["O", 0.6127, 0.3794, 0.8279], ["Zr", 0.8479, 0.0208, 0.7019], ["Ti", 0.8394, 0.6142, 0.8718], ["Ti", 0.5259, 0.3597, 0.6992], ["O", 0.5951, 0.2063, 0.8837], ["N", 0.3769, 0.6419, 0.7857], ["Ti", 0.5879, 0.525, 0.8257], ["O", 0.8523, 0.6815, 0.6742], ["O", 0.506, 0.1571, 0.7307], ["O", 0.1268, 0.3995, 0.8481], ["N", 0.837, 0.6493, 0.9555], ["O", 0.8254, 0.1693, 0.675], ["O", 0.4121, 0.9666, 0.8349], ["Zr", 0.529, 0.0007, 0.7597], ["O", 0.8915, 0.1842, 0.7837], ["Zr", 0.0002, 0.8988, 0.7582], ["Zr", 0.5098, 0.8364, 0.6974], ["Zr", 0.313, 0.9858, 0.7049], ["N", 0.3733, 0.1788, 0.8021], ["Zr", 0.3523, 0.8321, 0.9305], ["O", 0.882, 0.344, 0.7335], ["O", 0.6023, 0.1823, 0.7855], ["O", 0.325, 0.0002, 0.9068], ["N", 0.3685, 0.8404, 0.7293], ["O", 0.3275, 0.8586, 0.7836], ["O", 0.0726, 0.4925, 0.7843], ["N", 0.6944, 0.8374, 0.6789], ["N", 0.0061, 0.5319, 0.6751], ["Zr", 0.236, 0.9502, 0.8106], ["Ti", 0.2486, 0.6818, 0.7541], ["O", 0.0188, 0.1849, 0.7305], ["Zr", 0.5307, 0.3089, 0.7694], ["Ti", 0.4152, 0.5395, 0.7549], ["Zr", 0.6368, 0.5114, 0.9338], ["O", 0.5121, 0.0164, 0.9532], ["O", 0.1544, 0.794, 0.9567], ["Ti", 0.2358, 0.2245, 0.8124], ["O", 0.3888, 0.3366, 0.7319], ["N", 0.1244, 0.2657, 0.9063], ["Ti", 0.2207, 0.4895, 0.8111], ["O", 0.8177, 0.483, 0.7814], ["O", 0.4352, 0.3309, 0.9073], ["Zr", 0.8693, 0.8475, 0.9334], ["N", 0.02, 0.0096, 0.9598], ["O", 0.0745, 0.0146, 0.9042], ["N", 0.866, 0.1907, 0.9017], ["N", 0.173, 0.0138, 0.7313], ["Zr", 0.1902, 0.2017, 0.7073], ["O", 0.5055, 0.5169, 0.9607], ["O", 0.0067, 0.4587, 0.9061], ["Zr", 0.7238, 0.6845, 0.7081], ["Zr", 0.5461, 0.7164, 0.8838], ["Zr", 0.4758, 0.1862, 0.9232], ["Ti", 0.9315, 0.8616, 0.8238], ["Zr", 0.3141, 0.3818, 0.8758], ["O", 0.3435, 0.669, 0.674], ["Zr", 0.9994, 0.6237, 0.9351], ["O", 0.5272, 0.8744, 0.9058], ["O", 0.6363, 0.3098, 0.6735], ["O", 0.139, 0.3024, 0.961], ["Zr", 0.6829, 0.186, 0.7014], ["O", 0.839, 0.8745, 0.7302], ["O", 0.3544, 0.4285, 0.826], ["Ti", 0.1431, 0.8979, 0.8886], ["O", 0.8463, 0.1843, 0.9588], ["O", 0.3452, 0.1785, 0.6794], ["N", 0.7539, 0.1861, 0.8397], ["N", 0.7869, 0.6751, 0.8354], ["Ti", 0.0046, 0.3157, 0.9327], ["N", 0.9333, 0.5289, 0.8544], ["O", 0.9581, 0.7472, 0.901], ["Ti", 0.9765, 0.1083, 0.8842], ["N", 0.6687, 0.0161, 0.7263], ["O", 0.9029, 0.6928, 0.7309], ["Zr", 0.1685, 0.5083, 0.6942]]}, "structure_after_r2scan": {"lattice_angstrom": [[9.567, 5.524, 0.0], [-9.567, 5.524, 0.0], [0.0, 0.0, 44.256]], "sites_fractional": [["Ga", 0.9994, 0.5028, 0.6336], ["Ga", 0.169, 0.8337, 0.6338], ["Ga", 0.005, 0.0055, 0.6355], ["Ga", 0.17, 0.3341, 0.6356], ["Ga", 0.3355, 0.6682, 0.6313], ["Ga", 0.3347, 0.1676, 0.6349], ["Ga", 0.5045, 0.5034, 0.6344], ["Ga", 0.673, 0.8348, 0.6355], ["Ga", 0.502, 0.0035, 0.6349], ["Ga", 0.665, 0.3328, 0.6321], ["Ga", 0.8362, 0.6691, 0.6325], ["Ga", 0.8358, 0.1703, 0.6328], ["N", 0.1687, 0.6683, 0.6182], ["N", 0.3353, 0.0031, 0.6197], ["N", 0.1705, 0.1688, 0.62], ["N", 0.3379, 0.5009, 0.6196], ["N", 0.5055, 0.8364, 0.62], ["N", 0.4982, 0.3345, 0.6197], ["N", 0.6689, 0.6682, 0.6195], ["N", 0.8373, 0.0028, 0.62], ["N", 0.6684, 0.1682, 0.6188], ["N", 0.8315, 0.4999, 0.6189], ["N", 0.0026, 0.8383, 0.6197], ["N", 0.0034, 0.3362, 0.6197], ["Ga", 0.1667, 0.667, 0.5748], ["Ga", 0.3337, 0.0006, 0.5756], ["Ga", 0.1671, 0.1669, 0.5758], ["Ga", 0.3338, 0.4994, 0.5755], ["Ga", 0.5015, 0.8344, 0.5757], ["Ga", 0.499, 0.3333, 0.5754], ["Ga", 0.6666, 0.667, 0.5754], ["Ga", 0.834, 0.0, 0.5758], ["Ga", 0.6667, 0.1663, 0.5751], ["Ga", 0.8333, 0.5, 0.575], ["Ga", 0.0007, 0.8348, 0.5756], ["Ga", 0.0009, 0.3339, 0.5756], ["N", 0.0, 0.5, 0.5608], ["N", 0.1667, 0.8333, 0.5608], ["N", 0.0, 0.0, 0.5608], ["N", 0.1667, 0.3333, 0.5608], ["N", 0.3333, 0.6667, 0.5608], ["N", 0.3333, 0.1667, 0.5608], ["N", 0.5, 0.5, 0.5608], ["N", 0.6667, 0.8333, 0.5608], ["N", 0.5, 0.0, 0.5608], ["N", 0.6667, 0.3333, 0.5608], ["N", 0.8333, 0.6667, 0.5608], ["N", 0.8333, 0.1667, 0.5608], ["Ga", 0.0, 0.5, 0.5166], ["Ga", 0.1667, 0.8333, 0.5166], ["Ga", 0.0, 0.0, 0.5166], ["Ga", 0.1667, 0.3333, 0.5166], ["Ga", 0.3333, 0.6667, 0.5166], ["Ga", 0.3333, 0.1667, 0.5166], ["Ga", 0.5, 0.5, 0.5166], ["Ga", 0.6667, 0.8333, 0.5166], ["Ga", 0.5, 0.0, 0.5166], ["Ga", 0.6667, 0.3333, 0.5166], ["Ga", 0.8333, 0.6667, 0.5166], ["Ga", 0.8333, 0.1667, 0.5166], ["N", 0.1667, 0.6667, 0.5021], ["N", 0.3333, 1.0, 0.5021], ["N", 0.1667, 0.1667, 0.5021], ["N", 0.3333, 0.5, 0.5021], ["N", 0.5, 0.8333, 0.5021], ["N", 0.5, 0.3333, 0.5021], ["N", 0.6667, 0.6667, 0.5021], ["N", 0.8333, 1.0, 0.5021], ["N", 0.6667, 0.1667, 0.5021], ["N", 0.8333, 0.5, 0.5021], ["N", 0.0, 0.8333, 0.5021], ["N", 1.0, 0.3333, 0.5021], ["Ga", 0.1667, 0.6667, 0.4579], ["Ga", 0.3333, 1.0, 0.4579], ["Ga", 0.1667, 0.1667, 0.4579], ["Ga", 0.3333, 0.5, 0.4579], ["Ga", 0.5, 0.8333, 0.4579], ["Ga", 0.5, 0.3333, 0.4579], ["Ga", 0.6667, 0.6667, 0.4579], ["Ga", 0.8333, 1.0, 0.4579], ["Ga", 0.6667, 0.1667, 0.4579], ["Ga", 0.8333, 0.5, 0.4579], ["Ga", 0.0, 0.8333, 0.4579], ["Ga", 1.0, 0.3333, 0.4579], ["N", 0.0, 0.5, 0.4435], ["N", 0.1667, 0.8333, 0.4435], ["N", 0.0, 0.0, 0.4435], ["N", 0.1667, 0.3333, 0.4435], ["N", 0.3333, 0.6667, 0.4435], ["N", 0.3333, 0.1667, 0.4435], ["N", 0.5, 0.5, 0.4435], ["N", 0.6667, 0.8333, 0.4435], ["N", 0.5, 0.0, 0.4435], ["N", 0.6667, 0.3333, 0.4435], ["N", 0.8333, 0.6667, 0.4435], ["N", 0.8333, 0.1667, 0.4435], ["Ga", 0.0, 0.5, 0.3992], ["Ga", 0.1667, 0.8333, 0.3992], ["Ga", 0.0, 0.0, 0.3992], ["Ga", 0.1667, 0.3333, 0.3992], ["Ga", 0.3333, 0.6667, 0.3992], ["Ga", 0.3333, 0.1667, 0.3992], ["Ga", 0.5, 0.5, 0.3992], ["Ga", 0.6667, 0.8333, 0.3992], ["Ga", 0.5, 0.0, 0.3992], ["Ga", 0.6667, 0.3333, 0.3992], ["Ga", 0.8333, 0.6667, 0.3992], ["Ga", 0.8333, 0.1667, 0.3992], ["N", 0.1667, 0.6667, 0.3848], ["N", 0.3333, 1.0, 0.3848], ["N", 0.1667, 0.1667, 0.3848], ["N", 0.3333, 0.5, 0.3848], ["N", 0.5, 0.8333, 0.3848], ["N", 0.5, 0.3333, 0.3848], ["N", 0.6667, 0.6667, 0.3848], ["N", 0.8333, 1.0, 0.3848], ["N", 0.6667, 0.1667, 0.3848], ["N", 0.8333, 0.5, 0.3848], ["N", 0.0, 0.8333, 0.3848], ["N", 1.0, 0.3333, 0.3848], ["H", 0.3333, 1.0, 0.3617], ["H", 0.1667, 0.1667, 0.3617], ["H", 0.3333, 0.5, 0.3617], ["H", 0.5, 0.8333, 0.3617], ["H", 0.6667, 0.6667, 0.3617], ["H", 0.6667, 0.1667, 0.3617], ["H", 0.8333, 0.5, 0.3617], ["H", 0.0, 0.8333, 0.3617], ["H", 1.0, 0.3333, 0.3617], ["Ga", 0.9981, 0.4937, 0.0028], ["Ga", 0.1606, 0.8264, 0.9993], ["Ga", 0.9987, 0.9997, 0.0017], ["Ga", 0.1634, 0.3303, 0.0023], ["Ga", 0.3326, 0.667, 0.9998], ["Ga", 0.3307, 0.1651, 0.0], ["Ga", 0.4968, 0.5011, 0.0015], ["Ga", 0.6706, 0.8352, 0.9981], ["Ga", 0.5003, 0.9995, 0.998], ["Ga", 0.6599, 0.3301, 0.9974], ["Ga", 0.8299, 0.6622, 0.9989], ["Ga", 0.8349, 0.1669, 0.001], ["N", 0.1646, 0.664, 0.0151], ["N", 0.3311, 0.9959, 0.0125], ["N", 0.168, 0.1659, 0.0158], ["N", 0.3293, 0.4999, 0.0147], ["N", 0.5022, 0.8352, 0.0134], ["N", 0.4971, 0.3313, 0.0143], ["N", 0.6671, 0.6679, 0.0146], ["N", 0.8333, 0.0014, 0.0155], ["N", 0.6642, 0.1665, 0.0129], ["N", 0.8278, 0.4937, 0.0138], ["N", 0.9973, 0.8291, 0.0144], ["N", 0.9982, 0.3297, 0.0165], ["Ga", 0.1669, 0.6668, 0.0588], ["Ga", 0.3331, 0.9991, 0.0578], ["Ga", 0.1671, 0.1665, 0.0592], ["Ga", 0.3328, 0.5004, 0.0588], ["Ga", 0.5012, 0.8341, 0.0578], ["Ga", 0.5, 0.333, 0.0583], ["Ga", 0.6676, 0.6679, 0.0583], ["Ga", 0.833, 0.9999, 0.0589], ["Ga", 0.6661, 0.167, 0.0578], ["Ga", 0.8316, 0.4991, 0.0582], ["Ga", 0.9995, 0.8322, 0.0584], ["Ga", 0.9996, 0.3325, 0.0597], ["N", 0.0, 0.5, 0.0731], ["N", 0.1667, 0.8333, 0.0731], ["N", 0.0, 0.0, 0.0731], ["N", 0.1667, 0.3333, 0.0731], ["N", 0.3333, 0.6667, 0.0731], ["N", 0.3333, 0.1667, 0.0731], ["N", 0.5, 0.5, 0.0731], ["N", 0.6667, 0.8333, 0.0731], ["N", 0.5, 0.0, 0.0731], ["N", 0.6667, 0.3333, 0.0731], ["N", 0.8333, 0.6667, 0.0731], ["N", 0.8333, 0.1667, 0.0731], ["Ga", 0.0, 0.5, 0.1174], ["Ga", 0.1667, 0.8333, 0.1174], ["Ga", 0.0, 0.0, 0.1174], ["Ga", 0.1667, 0.3333, 0.1174], ["Ga", 0.3333, 0.6667, 0.1174], ["Ga", 0.3333, 0.1667, 0.1174], ["Ga", 0.5, 0.5, 0.1174], ["Ga", 0.6667, 0.8333, 0.1174], ["Ga", 0.5, 0.0, 0.1174], ["Ga", 0.6667, 0.3333, 0.1174], ["Ga", 0.8333, 0.6667, 0.1174], ["Ga", 0.8333, 0.1667, 0.1174], ["N", 0.1667, 0.6667, 0.1318], ["N", 0.3333, 1.0, 0.1318], ["N", 0.1667, 0.1667, 0.1318], ["N", 0.3333, 0.5, 0.1318], ["N", 0.5, 0.8333, 0.1318], ["N", 0.5, 0.3333, 0.1318], ["N", 0.6667, 0.6667, 0.1318], ["N", 0.8333, 1.0, 0.1318], ["N", 0.6667, 0.1667, 0.1318], ["N", 0.8333, 0.5, 0.1318], ["N", 0.0, 0.8333, 0.1318], ["N", 1.0, 0.3333, 0.1318], ["Ga", 0.1667, 0.6667, 0.1761], ["Ga", 0.3333, 1.0, 0.1761], ["Ga", 0.1667, 0.1667, 0.1761], ["Ga", 0.3333, 0.5, 0.1761], ["Ga", 0.5, 0.8333, 0.1761], ["Ga", 0.5, 0.3333, 0.1761], ["Ga", 0.6667, 0.6667, 0.1761], ["Ga", 0.8333, 1.0, 0.1761], ["Ga", 0.6667, 0.1667, 0.1761], ["Ga", 0.8333, 0.5, 0.1761], ["Ga", 0.0, 0.8333, 0.1761], ["Ga", 1.0, 0.3333, 0.1761], ["N", 0.0, 0.5, 0.1905], ["N", 0.1667, 0.8333, 0.1905], ["N", 0.0, 0.0, 0.1905], ["N", 0.1667, 0.3333, 0.1905], ["N", 0.3333, 0.6667, 0.1905], ["N", 0.3333, 0.1667, 0.1905], ["N", 0.5, 0.5, 0.1905], ["N", 0.6667, 0.8333, 0.1905], ["N", 0.5, 0.0, 0.1905], ["N", 0.6667, 0.3333, 0.1905], ["N", 0.8333, 0.6667, 0.1905], ["N", 0.8333, 0.1667, 0.1905], ["Ga", 0.0, 0.5, 0.2347], ["Ga", 0.1667, 0.8333, 0.2347], ["Ga", 0.0, 0.0, 0.2347], ["Ga", 0.1667, 0.3333, 0.2347], ["Ga", 0.3333, 0.6667, 0.2347], ["Ga", 0.3333, 0.1667, 0.2347], ["Ga", 0.5, 0.5, 0.2347], ["Ga", 0.6667, 0.8333, 0.2347], ["Ga", 0.5, 0.0, 0.2347], ["Ga", 0.6667, 0.3333, 0.2347], ["Ga", 0.8333, 0.6667, 0.2347], ["Ga", 0.8333, 0.1667, 0.2347], ["N", 0.1667, 0.6667, 0.2492], ["N", 0.3333, 1.0, 0.2492], ["N", 0.1667, 0.1667, 0.2492], ["N", 0.3333, 0.5, 0.2492], ["N", 0.5, 0.8333, 0.2492], ["N", 0.5, 0.3333, 0.2492], ["N", 0.6667, 0.6667, 0.2492], ["N", 0.8333, 1.0, 0.2492], ["N", 0.6667, 0.1667, 0.2492], ["N", 0.8333, 0.5, 0.2492], ["N", 0.0, 0.8333, 0.2492], ["N", 1.0, 0.3333, 0.2492], ["H", 0.3333, 1.0, 0.2722], ["H", 0.1667, 0.1667, 0.2722], ["H", 0.3333, 0.5, 0.2722], ["H", 0.5, 0.8333, 0.2722], ["H", 0.6667, 0.6667, 0.2722], ["H", 0.6667, 0.1667, 0.2722], ["H", 0.8333, 0.5, 0.2722], ["H", 0.0, 0.8333, 0.2722], ["H", 1.0, 0.3333, 0.2722], ["Zr", 0.977, 0.5829, 0.8104], ["O", 0.8347, 0.8791, 0.7918], ["O", 0.338, 0.696, 0.9591], ["N", 0.6627, 0.4369, 0.7272], ["Ti", 0.992, 0.289, 0.7625], ["Zr", 0.5508, 0.1612, 0.8352], ["O", 0.5218, 0.5327, 0.8627], ["O", 0.3156, 0.1615, 0.9574], ["Zr", 0.758, 0.0158, 0.8178], ["N", 0.1827, 0.3424, 0.678], ["N", 0.3349, 0.5798, 0.8888], ["O", 0.5833, 0.9161, 0.7917], ["O", 0.0763, 0.6204, 0.7314], ["N", 0.0268, 0.7743, 0.7923], ["Ti", 0.4057, 0.783, 0.816], ["O", 0.171, 0.7306, 0.9014], ["O", 0.1543, 0.3101, 0.7852], ["O", 0.8024, 0.9397, 0.9006], ["N", 0.1611, 0.8319, 0.6763], ["Zr", 0.7005, 0.0122, 0.9308], ["O", 0.9977, 0.4715, 0.9612], ["O", 0.6795, 0.6697, 0.9059], ["N", 0.2126, 0.6563, 0.8291], ["O", 0.0953, 0.0284, 0.7976], ["O", 0.527, 0.4766, 0.7829], ["O", 0.543, 0.5041, 0.6773], ["N", 0.2509, 0.5182, 0.7364], ["Ti", 0.0107, 0.6802, 0.6942], ["N", 0.5004, 0.0026, 0.6775], ["Ti", 0.8447, 0.4911, 0.7433], ["Zr", 0.1554, 0.5698, 0.8726], ["O", 0.754, 0.4604, 0.9003], ["O", 0.8996, 0.9978, 0.845], ["N", 0.7097, 0.8679, 0.9564], ["Zr", 0.8053, 0.3102, 0.8779], ["O", 0.5431, 0.6581, 0.7311], ["O", 0.0146, 0.0436, 0.6773], ["Ti", 0.1528, 0.1529, 0.9404], ["O", 0.1781, 0.1826, 0.854], ["N", 0.1018, 0.8816, 0.8491], ["O", 0.5589, 0.809, 0.8422], ["O", 0.6179, 0.3189, 0.9547], ["O", 0.6067, 0.3722, 0.8331], ["Zr", 0.8394, 0.0135, 0.7019], ["Ti", 0.8312, 0.6048, 0.872], ["Ti", 0.518, 0.3529, 0.6989], ["O", 0.5879, 0.1943, 0.8849], ["N", 0.3691, 0.6287, 0.7875], ["Ti", 0.5847, 0.5164, 0.8258], ["O", 0.8484, 0.6747, 0.6744], ["O", 0.4982, 0.1503, 0.7306], ["O", 0.119, 0.3946, 0.8495], ["N", 0.8296, 0.6455, 0.9554], ["O", 0.8198, 0.1661, 0.6753], ["O", 0.4018, 0.9587, 0.8348], ["Zr", 0.521, 0.9938, 0.7592], ["O", 0.8673, 0.1608, 0.7847], ["Zr", 0.9907, 0.8903, 0.7583], ["Zr", 0.5038, 0.8364, 0.6965], ["Zr", 0.3054, 0.9798, 0.7044], ["N", 0.3614, 0.1708, 0.8037], ["Zr", 0.3461, 0.8282, 0.9306], ["O", 0.8619, 0.3306, 0.7342], ["O", 0.5871, 0.1723, 0.786], ["O", 0.3149, 0.9956, 0.9076], ["N", 0.3624, 0.835, 0.7289], ["O", 0.3202, 0.8474, 0.7835], ["O", 0.0573, 0.4746, 0.7853], ["N", 0.6868, 0.8312, 0.6788], ["N", 0.002, 0.5249, 0.6758], ["Zr", 0.2274, 0.94, 0.8105], ["Ti", 0.242, 0.6752, 0.7537], ["O", 0.0102, 0.1771, 0.7313], ["Zr", 0.5087, 0.2898, 0.7688], ["Ti", 0.413, 0.5327, 0.7558], ["Zr", 0.6305, 0.5064, 0.9338], ["O", 0.5058, 0.0128, 0.9535], ["O", 0.1468, 0.7885, 0.9572], ["Ti", 0.2184, 0.2122, 0.8136], ["O", 0.3783, 0.327, 0.7323], ["N", 0.1179, 0.2599, 0.9067], ["Ti", 0.208, 0.4781, 0.8115], ["O", 0.8068, 0.4748, 0.7822], ["O", 0.4287, 0.3263, 0.9062], ["Zr", 0.8608, 0.8434, 0.9328], ["N", 0.0121, 0.0049, 0.9596], ["O", 0.063, 0.0067, 0.9041], ["N", 0.8616, 0.1857, 0.9016], ["N", 0.1655, 0.0064, 0.7313], ["Zr", 0.1807, 0.1935, 0.7078], ["O", 0.5, 0.5116, 0.9608], ["O", 0.0001, 0.4535, 0.9064], ["Zr", 0.7168, 0.6769, 0.7078], ["Zr", 0.5447, 0.7194, 0.883], ["Zr", 0.4692, 0.1817, 0.9233], ["Ti", 0.9227, 0.8515, 0.8234], ["Zr", 0.3067, 0.3808, 0.8756], ["O", 0.3385, 0.6629, 0.6737], ["Zr", 0.9938, 0.6187, 0.9355], ["O", 0.5197, 0.8703, 0.906], ["O", 0.6291, 0.3032, 0.6736], ["O", 0.1338, 0.2991, 0.9611], ["Zr", 0.6846, 0.1886, 0.7027], ["O", 0.8327, 0.8673, 0.7297], ["O", 0.3374, 0.4125, 0.8261], ["Ti", 0.1342, 0.892, 0.8888], ["O", 0.8395, 0.1814, 0.9589], ["O", 0.3374, 0.1722, 0.6794], ["N", 0.7399, 0.1716, 0.8399], ["N", 0.7802, 0.6659, 0.8355], ["Ti", 0.9982, 0.3113, 0.9328], ["N", 0.9274, 0.5223, 0.8548], ["O", 0.9497, 0.7395, 0.9009], ["Ti", 0.9739, 0.103, 0.8837], ["N", 0.6626, 0.0123, 0.7255], ["O", 0.8929, 0.6824, 0.7312], ["Zr", 0.167, 0.5032, 0.6944]]}, "definitions": "The barrier for holes is the channel's valence edge less the insulator's, and that for electrons is the insulator's conduction edge less the channel's. By our own rule, the glass's valence edge passes over one filled level for every 20 anions, which in oxides usually puts it 0.2 to 0.7 eV under the highest, and with nitrogen can put it further. Its conduction edge passes over up to as many empty levels that are spread over fewer than ten atoms.", "run_times": ["r²SCAN and HSE06 on the channel's crystal (4 atoms): 11 s on 16 vCPUs (Intel Xeon).", "melt, quench and vibrations of the glass with PET-MAD, 6 runs (104 atoms): 2,060 to 2,175 s each on 4 vCPUs (AMD EPYC).", "r²SCAN relaxation of the glass in the DFT code, 6 runs (104 atoms): 117 to 551 s each on 16 vCPUs (AMD EPYC, Intel Xeon).", "levels of the glass in the DFT code, once with HSE06 and twice with dielectric-dependent PBE0, 6 runs (104 atoms): 283 to 658 s each on 16 vCPUs (AMD EPYC, Intel Xeon).", "melt and quench of the insulator on the channel with PET-MAD, 10 runs (285 atoms): 1,115 to 1,453 s each on 16 vCPUs (AMD EPYC, Intel Xeon).", "r²SCAN relaxation of the stack in the DFT code, 10 runs (375 atoms): 290 to 982 s each on 16 vCPUs (AMD EPYC, Intel Xeon)."]}